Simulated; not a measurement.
{"formula": "NdHo3S6", "space_group": "P2_1/m", "property": "large polarons", "method": {"name": "r²SCAN, by Fröhlich's model and Feynman's solution of it, from the band masses, the Born charges and the vibrations at Γ", "program": "our DFT code", "known_error": "In our tests on six simple semiconductors and halides, the electrons' coupling lay within 20% of the value that follows from measurements in five (listed by Devreese, arXiv:cond-mat/0004497) and was half of it in CuCl (whose measured phonon we took from memory), and holes, edges of d or f bands and compounds of Pb, Bi or Po weren't tested; none of those tests used our PAW files with 4f in the core."}, "notes": ["With 4f held in the core, the band edges are those of the other electrons, and the real crystal may have a 4f level between them.", "Masses are in electron masses, at the polar phonons' energy from each band edge, and α is the Fröhlich coupling. The model leaves out short-range forces, which can trap a carrier whatever its α.", "The remaining notes are on the crystal's structure and ground state.", "Nd and Ho are calculated as trivalent, with their 4f electrons held in the core, so those moments and levels are left out. Their PAW files are pslibrary's, regenerated with an added f projector that was set by agreement with VASP.", "The gap in r²SCAN is typically 20 to 30% too narrow, by our tests."], "caution": "Some of these results are doubtful; see the notes after them.", "values": {"electron_frohlich_coupling": 1.55, "electron_polaron_binding_meV": 59, "electron_polaron_mass_m_e": 0.97, "hole_frohlich_coupling": 1.65, "hole_polaron_binding_meV": 63, "hole_polaron_mass_m_e": 1.0, "mean_longitudinal_polar_phonon_meV": 37}, "structure": {"cell": {"a": 11.026, "b": 3.967, "c": 11.301, "beta": 108.79}, "sites": [["Nd", "2e", 0.0488, 0.25, 0.1946], ["Ho", "2e", 0.1614, 0.25, 0.5866], ["Ho", "2e", 0.4405, 0.25, 0.3326], ["Ho", "2e", 0.6802, 0.25, 0.0021], ["S", "2e", 0.1178, 0.25, 0.9633], ["S", "2e", 0.3949, 0.25, 0.5589], ["S", "2e", 0.4777, 0.25, 0.1118], ["S", "2e", 0.7354, 0.25, 0.7724], ["S", "2e", 0.8036, 0.25, 0.2513], ["S", "2e", 0.918, 0.25, 0.5938]], "relaxed_in": "r²SCAN", "starting_structure": "a calculated one from the Materials Project"}, "ground_state": {"method": "r²SCAN", "program": "our DFT code", "energy_above_hull_meV_per_atom": 0, "magnetic_order_without_4f_moments": "none"}, "notes_on_the_results": {"notes": ["ε∞ is 6.36 and ε₀ is 15.6, and 1/ε∞ − 1/ε₀, as a mean over directions, is 0.0931. The longitudinal polar modes that screen most lie between 35 and 43 meV.", "Electrons, at Γ: the conductivity mass is 0.70, and α uses ⟨√m⟩² = 0.76. Summed over the polar modes, α is 1.55, and with a mean phonon of 37 meV the length √(ħ/2mω) is 11.6 Å. The polaron is bound by 59.1 meV, and its mass is 0.97. With the band's anisotropy, the coupling is taken to add to the polaron's mass as α = 1.75 would in a round band. By direction and band, the masses run from about 0.40 to 1.5 or more, so one mass stands for them only roughly.", "Holes, at Γ: the conductivity mass is 0.68, and α uses ⟨√m⟩² = 0.85. Summed over the polar modes, α is 1.65, and with a mean phonon of 37 meV the length √(ħ/2mω) is 11.0 Å. The polaron is bound by 62.9 meV, and its mass is 1.0. With the band's anisotropy, the coupling is taken to add to the polaron's mass as α = 2.15 would in a round band. By direction and band, the masses run from about 0.29 to 2.0 or more, so one mass stands for them only roughly.", "With so narrow a calculated gap, ε∞ and a light band's mass can be far off, and the polarons' values with them."]}, "run_times": {"this_property": ["Our DFT code, r²SCAN DFPT Γ-point phonons, permittivity and Born charges with their ground state (20 atoms, 48 k-points, 336-point k-mesh for the field's response in a reduced basis): 22 min on 16 vCPUs (AMD EPYC).", "Our DFT code, r²SCAN single point with band energies (20 atoms, 20 k-points, bands at 105 k-points): 14 s on 16 vCPUs (AMD EPYC).", "Together these used 5.9 vCPU-hours."]}}